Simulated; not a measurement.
{"formula": "RhPd9Cu2", "space_group": "P4/mmm", "property": "magnetic moments under pressure", "method": {"name": "r²SCAN, from cells of slightly less and more volume with the shape and atoms relaxed, at 0 K", "program": "dft", "known_error": "In our tests of r²SCAN on three strongly magnetic metals, the net moment's fall with pressure was within 12% of the measured one in two of them, but three times too small in YFe₂, and in 29 crystals whose d ln m/d ln V was 1 or more, another meta-GGA found no magnetic order in half, and typically differed by a factor of two in the rest."}, "notes": ["The remaining notes are on the crystal's structure and ground state.", "r²SCAN can give a metal moments that are too large, or that the real one lacks, and can choose the wrong order."], "caution": "The crystal's structure or ground state is in some doubt; see the notes after the results.", "structure": {"cell": {"a": 3.857, "c": 11.586}, "sites": [["Rh", "1a", 0, 0, 0], ["Pd", "1c", 0.5, 0.5, 0], ["Pd", "2e", 0, 0.5, 0.5], ["Pd", "2h", 0.5, 0.5, 0.3347], ["Pd", "4i", 0, 0.5, 0.1698], ["Cu", "2g", 0, 0, 0.3359]], "relaxed_in": "r²SCAN", "starting_structure": "a calculated one from the Alexandria database"}, "values": {"log_moment_slope_with_log_volume": 3.03, "hydrostatic_bulk_modulus_GPa": 181}, "ground_state": {"method": "r²SCAN", "program": "dft", "energy_above_hull_meV_per_atom": 29, "magnetic_order": "ferromagnetic"}, "notes_on_the_results": {"notes": ["With 2% less and more volume (steps of 0.02 in ln V), and the shape and atoms relaxed, in the same magnetic order, the pressure changes by +3.83 and −3.43 GPa, which is a bulk modulus of 181 GPa. Each 1% of volume changes a by 0.33% and c by 0.34%.", "The integral of the spin density's size, which is 0.35 μB per atom, changes by −6.43% when squeezed and by +5.71% when stretched, so d ln m/d ln V is 3.03. The net moment changes by −0.232 and +0.206 μB per formula unit.", "The remaining notes are on the crystal's structure and ground state.", "The ground state leaves out spin–orbit coupling, which is strong on Rh, and can change or remove the moments, and with them the order and any gap."]}, "run_times": {"this_property": ["r²SCAN relaxation in a fixed cell, 5 runs (12 atoms, 486 k-points, spin-polarised): from 25 s (2 steps) to 34 s (3 steps) on 16 vCPUs (Intel Xeon), summing to 2.4 min."]}}